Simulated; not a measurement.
{"title": "Zn(CH₃)₂(g) → ZnCH₃* + CH₃*, at the two atoms of one dimer (bare In and bare P) on InP(001)-2×4 with mixed dimers", "sort": "dissociative adsorption", "process": "epitaxy on InP from the vapour, or its doping, pretreatment or contamination", "equation": "Zn(CH₃)₂(g) → ZnCH₃* + CH₃*", "surface": "InP(001)-2×4 with mixed dimers: one In–P dimer on a whole layer of paired In atoms. It is clean. The site is the two atoms of one dimer (In and P), which are bare. In the equation, * marks a group on the surface.", "molecules": ["dimethylzinc"], "series": [{"series": "dissociative adsorption, as the reaction changes (crystal: InP; face: (001)-2×4 with mixed dimers; cover of the other sites: none; at the two atoms of one dimer (bare In and bare P))", "what_changes": "the reaction", "here": "Zn(CH₃)₂(g) → ZnCH₃* + CH₃*"}, {"series": "dissociative adsorption, as the crystal changes (reaction: Zn(CH₃)₂(g) → ZnCH₃* + CH₃*; face: (001)-2×4 with mixed dimers; cover of the other sites: none; site: the two atoms of one dimer)", "what_changes": "the crystal", "here": "InP, at the two atoms of one dimer (bare In and bare P)"}, {"series": "dissociative adsorption, as the face changes (reaction: Zn(CH₃)₂(g) → ZnCH₃* + CH₃*; crystal: InP; cover of the other sites: none)", "what_changes": "the face", "here": "(001)-2×4 with mixed dimers, at the two atoms of one dimer (bare In and bare P)"}], "method": {"slab": "The slab has 7 atomic layers, and was built at the bulk's r²SCAN+rVV10 lattice constants. Its lowest two layers are held, as is the underside's ending of H on three dangling bonds in four. The top's reconstruction and cover were chosen, and weren't tested against others. For this record DFT relaxed all but the 56 held atoms of the slab's 124 (In₅₀P₅₀H₂₄), in a periodic cell of 16.65 by 16.65 Å at 90° (2.77 nm²) that is 27.5 Å high.", "dft": "Plane-wave PAW DFT in our DFT code, with a cutoff of 510 eV (around which the plane waves fade out), the single k-point (0.25, 0.25), Gaussian smearing of 0.02 eV and a dipole correction. Each gas is one molecule in a box, at the same cutoff. Structures were converged on r²SCAN+rVV10's own forces, to 0.03 eV/Å unless a doubt says otherwise, by our optimiser, in which a learned potential only chooses the next point. Each energy is then a single point with a search for lower electronic states, magnetic ones included. The values in HSE06-D3(BJ), rev-vdW-DF2, RPBE and ωB97M-V are such single points on r²SCAN+rVV10's structures, and not those methods' own minima or saddles. RPBE has no dispersion term, so can put a state that dispersion binds, as it does a large adsorbed molecule, far too high.", "search": "Paths were searched with the potential PET-MAD (PET-MAD-S 1.6, learned from r²SCAN without spin), with D3(BJ) added. From 2 choices of reacting atoms it relaxed 106 poses with the bonds half made, tried to climb from 16 of them to saddles, and drove the bonds from 10 other starts, and found 19 paths, repeats included. The choices were of these sorts: ZnCH₃ goes to the In atom and CH₃ to the P atom; ZnCH₃ goes to the P atom and CH₃ to the In atom. One of the lowest paths was then tried in DFT. A lower path, or another reaction altogether, may exist. Any barrier between the gas and the path's start wasn't searched for in DFT.", "zero_point_terms": "They are harmonic, from the vibrations of 15 atoms at and around the reacting bonds, with all the others held. Each is for r²SCAN+rVV10's own states, and needn't suit a method whose value is between others."}, "known_errors": ["This sort of step missed our check against measurements. Against 3 measured activation energies of hydrides' and HCl's sticking on Si(001) and Ge(001), with zero-point terms added and the lowest of our mechanisms for each, r²SCAN+rVV10 was off by 0.33 eV on average (98% of their mean size), and too low in each. On the same structures the error was 0.26 eV (77%) in HSE06-D3(BJ), 0.21 eV (62%) in rev-vdW-DF2, 0.19 eV (57%) in RPBE. An apparent activation energy of sticking is only a rough measure of the saddle's energy from the gas.", "In 94 random steps of this kind, a second search with two to four times the tries found a path more than 0.1 eV lower, or one with no barrier, in 6, where barriers averaged 1.0 eV. Six slower ones hadn't ended, and neither search can find a mechanism that wasn't among its routes.", "On our structures, mostly of non-metals, VASP's single points repeated 133 of r²SCAN+rVV10's barriers to 0.008 eV on average (1% of their mean size), and 159 reaction energies to 0.012 eV (1%). A finer k-mesh moved such values by under 0.01 eV on average (under 1%), and by 0.17 eV at most.", "Energies are electronic ones, extrapolated to no smearing, with no zero-point, thermal or entropy terms and no spin–orbit coupling. They hold for this slab and coverage, and the slab's size wasn't varied for this case."], "reacting_bonds": {"site_and_mechanism": "ZnCH₃ goes to the P atom and CH₃ to the In atom", "bonds_to_form": ["Zn125–P3", "C126–In2"], "bonds_to_break": ["Zn125–C126"]}, "outcome": "No barrier was found along this path. DFT followed it downhill to the reacted state. It starts 0.22 eV below the reactants apart, with the gas's nearest atom 3.8 Å from one of the surface's. That took a rough scan of the bonds' lengths out of a shallow minimum, which rose by no more than 0.01 eV. The gas can also stay whole, as the adsorbed complex, and the barrier from that is unknown.", "values": [{"quantity": "barrier from the path's start to its end", "definition": "No saddle was found, in r²SCAN+rVV10. The other methods didn't test that.", "eV": {"r²SCAN+rVV10": 0.0}}, {"quantity": "adsorption energy", "definition": "The energy of the adsorbed complex less that of the reactants apart. It's negative where the gas binds, before it reacts. Only places near the reacting sites were searched.", "eV": {"r²SCAN+rVV10": -0.6, "HSE06-D3(BJ)": -0.7, "rev-vdW-DF2": -0.41, "RPBE": 0.23, "ωB97M-V": -0.59}, "agreement": "The slab's 4 methods with dispersion agree on the sign, and span 0.29 eV, or 48% of r²SCAN+rVV10's value. RPBE, without dispersion, has the opposite sign to r²SCAN+rVV10.", "zero_point_term_to_add_eV": {"r²SCAN+rVV10": 0.02}}, {"quantity": "reaction energy", "definition": "The energy of the path's end less that of the reactants apart. It's negative where the step releases energy. The product is the minimum in which this path ends, and may not be the lowest.", "eV": {"r²SCAN+rVV10": -1.17, "HSE06-D3(BJ)": -1.29, "rev-vdW-DF2": -0.97, "RPBE": -0.59, "ωB97M-V": -1.19}, "agreement": "The slab's 4 methods with dispersion agree on the sign, and span 0.32 eV, or 27% of r²SCAN+rVV10's value. RPBE, without dispersion, has the same sign as r²SCAN+rVV10.", "zero_point_term_to_add_eV": {"r²SCAN+rVV10": 0.03}}], "states": {"about": "All of these are r²SCAN+rVV10's, unless a key names another method. An atom's number is its place in the cell, and a bonded neighbour is any atom within about 1.3 times the sum of the covalent radii, which at a saddle can be a mere contact. Energies count from the surface before the step, with any arriving gas far away. A slab's gap and edges are those of the whole thin slab at its k-points, surface states and underside included, so they aren't the material's own. Those points omit Γ, so they can overstate even the slab's gap, and serve only to compare states. Where a molecule has no bound empty level, its LUMO is a state of its box. The dipole is the whole cell's, and is positive where its positive end is on top.", "in_order": [{"state": "the surface before the step", "is": "a minimum", "bonded_neighbours_Å": {"In2": "P3 2.56, In11 2.82, In10 2.82", "P3": "In15 2.56, In14 2.56, In2 2.56"}, "bader_charges_e": {"In2": 0.45, "P3": -0.83}, "gap_eV": {"r²SCAN+rVV10": 1.38, "HSE06-D3(BJ)": 1.7}, "band_edges_from_the_vacuum_eV": {"r²SCAN+rVV10": {"highest_filled": -4.67, "lowest_empty": -3.29}, "HSE06-D3(BJ)": {"highest_filled": -4.77, "lowest_empty": -3.07}}, "dipole_e_Å": 0.25}, {"state": "the arriving gas", "is": "a molecule of ZnC₂H₆", "lengths_Å": {"Zn125–C126": 1.91}, "bonded_neighbours_Å": {"Zn125": "C130 1.91, C126 1.91", "C126": "H129 1.09, H127 1.09, H128 1.09, Zn125 1.91"}, "bader_charges_e": {"Zn125": 0.8, "C126": -0.37}, "homo_lumo_gap_eV": {"r²SCAN+rVV10": 5.88, "HSE06-D3(BJ)": 6.15}}, {"state": "the adsorbed complex", "is": "a minimum off the path, the lowest that was found with the gas whole, which may lie at another site", "energy_eV": -0.6, "lengths_Å": {"Zn125–C126": 1.95, "Zn125–P3": 2.7, "H128–In18": 3.03}, "bonded_neighbours_Å": {"P3": "In15 2.56, In14 2.57, In2 2.58, Zn125 2.70", "In18": "P34 2.64, P22 2.66, In4 2.82, In17 2.86", "Zn125": "C130 1.95, C126 1.95, P3 2.70", "C126": "H127 1.09, H129 1.09, H128 1.10, Zn125 1.95", "H128": "C126 1.10"}, "bader_charges_e": {"P3": -0.87, "In18": 0.45, "Zn125": 0.79, "C126": -0.36, "H128": -0.06, "sum over the atoms from the gas": -0.13}, "gap_eV": {"r²SCAN+rVV10": 1.36, "HSE06-D3(BJ)": 1.69}, "dipole_e_Å": 0.12}, {"state": "the path's start", "is": "no minimum, but the point from which DFT's free relaxation began, as the potential's search placed it", "energy_eV": -0.22, "lengths_Å": {"Zn125–P3": 3.94, "C126–In2": 4.05, "Zn125–C126": 1.92}}, {"state": "the path's end", "is": "a minimum", "energy_eV": -1.17, "lengths_Å": {"Zn125–P3": 2.22, "C126–In2": 2.17, "Zn125–C126": 4.55}, "bonded_neighbours_Å": {"In2": "C126 2.17, P3 2.76, In11 2.84, In10 2.85", "P3": "Zn125 2.22, In15 2.59, In14 2.59, In2 2.76", "Zn125": "C130 1.92, P3 2.22", "C126": "H128 1.09, H127 1.09, H129 1.09, In2 2.17"}, "bader_charges_e": {"In2": 0.67, "P3": -0.94, "Zn125": 0.69, "C126": -0.35, "sum over the atoms from the gas": -0.06}, "gap_eV": {"r²SCAN+rVV10": 1.36, "HSE06-D3(BJ)": 1.7}, "dipole_e_Å": 0.36}]}, "structures": {"about": "Positions in Å of the reacting groups and the atoms that hold them, with the vacuum along +z. The slab is periodic in its plane, so two bonded atoms may be printed a cell apart. The minima and saddles are r²SCAN+rVV10's.", "the path's start": "In2 8.38 7.40 15.55; P3 8.40 9.96 15.87; In10 6.03 6.27 14.46; In11 10.74 6.30 14.46; In14 6.50 10.34 14.19; In15 10.31 10.31 14.19; Zn125 9.47 8.52 19.39; C126 7.77 7.63 19.56; H127 6.98 8.13 19.00; H128 7.81 6.59 19.24; H129 7.48 7.64 20.61; C130 11.20 9.34 19.41; H131 11.33 9.94 20.31; H132 11.99 8.58 19.40; H133 11.35 9.99 18.54", "the path's end": "In2 8.40 7.11 16.14; P3 8.39 9.81 15.58; In10 6.23 6.30 14.48; In11 10.56 6.33 14.47; In14 6.34 10.34 14.08; In15 10.44 10.31 14.08; Zn125 8.46 11.44 17.08; C126 8.39 7.06 18.32; H127 8.34 6.03 18.66; H128 9.30 7.52 18.70; H129 7.53 7.61 18.69; C130 8.54 12.84 18.39; H131 7.60 12.91 18.94; H132 9.35 12.65 19.10; H133 8.73 13.80 17.91"}, "run_times": ["relaxations with the learned potential PET-MAD and D3(BJ) (124 atoms): 37 s on 8 vCPUs (AMD EPYC).", "search for the step's paths with the learned potential PET-MAD and D3(BJ) (133 atoms): 1,500 s on 16 vCPUs (AMD EPYC).", "r²SCAN+rVV10 relaxation in our DFT code, with the learned potential PET-MAD choosing the steps, 4 runs (124 to 133 atoms): 104 to 1,144 s each on 16 vCPUs (AMD EPYC, Intel Xeon).", "r²SCAN+rVV10 single point in our DFT code, with a search for lower electronic states, 6 runs (124 to 133 atoms): 264 to 787 s each on 16 vCPUs (AMD EPYC, Intel Xeon).", "r²SCAN+rVV10 relaxation of a molecule in our DFT code, with the learned potential PET-MAD choosing the steps (9 atoms): 16 s on 8 vCPUs (AMD EPYC).", "r²SCAN+rVV10 single point of a molecule in our DFT code, with a search for lower electronic states (9 atoms): 17 s on 8 vCPUs (AMD EPYC).", "r²SCAN+rVV10 search for saddles and their ends in our DFT code, with the learned potential PET-MAD choosing the steps (133 atoms): 2,622 s on 16 vCPUs (Intel Xeon).", "rev-vdW-DF2 single point of a molecule in our DFT code, with a search for lower electronic states (9 atoms): 94 s on 8 vCPUs (Intel Xeon).", "RPBE single point of a molecule in our DFT code, with a search for lower electronic states (9 atoms): 56 s on 8 vCPUs (Intel Xeon).", "HSE06-D3(BJ) single point of a molecule in our DFT code, with a search for lower electronic states (9 atoms): 121 s on 8 vCPUs (Intel Xeon).", "ωB97M-V single point of a molecule in our DFT code, with a search for lower electronic states (9 atoms): 247 s on 8 vCPUs (Intel Xeon).", "rev-vdW-DF2 single point in our DFT code, with a search for lower electronic states (124 atoms): 137 s on 16 vCPUs (AMD EPYC).", "RPBE single point in our DFT code, with a search for lower electronic states (124 atoms): 253 s on 16 vCPUs (Intel Xeon).", "HSE06-D3(BJ) single point in our DFT code, with a search for lower electronic states (124 atoms): 2,282 s on 16 vCPUs (Intel Xeon).", "a run of our DFT code that needed more memory, 2 runs (124 to 133 atoms): 2,548 to 2,624 s each on 16 vCPUs (Intel Xeon).", "ωB97M-V single point in our DFT code, with a search for lower electronic states (124 atoms): 4,007 s on 32 vCPUs (AMD EPYC 9755).", "rev-vdW-DF2 single points on 2 structures in our DFT code, with a search for lower electronic states (133 atoms): 382 s on 16 vCPUs (Intel Xeon).", "RPBE single points on 2 structures in our DFT code, with a search for lower electronic states (133 atoms): 1,000 s on 16 vCPUs (Intel Xeon).", "HSE06-D3(BJ) single points on 2 structures in our DFT code, with a search for lower electronic states (133 atoms): 3,328 s on 16 vCPUs (AMD EPYC).", "ωB97M-V single points on 2 structures in our DFT code, with a search for lower electronic states (133 atoms): 8,287 s on 32 vCPUs (AMD EPYC 9755).", "r²SCAN+rVV10 force constants by finite differences in our DFT code, 3 runs (124 to 133 atoms): 1,588 to 6,280 s each on 16 vCPUs (Intel Xeon).", "r²SCAN+rVV10 force constants by finite differences in our DFT code (9 atoms): 778 s on 8 vCPUs (Intel Xeon)."]}